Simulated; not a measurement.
{"formula": "La3PtCu", "space_group": "C2/m", "property": "electric field gradients and quadrupole couplings", "method": {"name": "r²SCAN", "program": "dft", "known_error": "These runs use the DFT code's usual PAW data, as the ground state did."}, "notes": ["The gradients are for atoms at rest. Vzz is the tensor's principal value of largest size. A coupling is the size of eQVzz/h, for the isotope's tabulated quadrupole moment Q (Stone, IAEA, INDC(NDS)-0833, 2021). A site's number counts its element's sites in the structure's order.", "Spin–orbit coupling is left out, which can move the gradients at and beside Pt. In our tests it moved some heavy elements' by next to nothing, and Bi's in Bi₂Se₃ by over half.", "At La1, La2, La3 and Cu, a coarser mesh of k-points may change the gradient by up to a quarter, or by 0.04 × 10²¹ V/m² where it is small.", "We haven't compared a gradient at Pt with measurement, so the known error doesn't cover it.", "The gradients are those of the magnetic state, whose order, uneven filling of the orbitals or slight distortion can give a site a gradient or an asymmetry that the structure's symmetry forbids. Where it makes a site's atoms differ, the largest is given. An NQR line leaves out the hyperfine field of that order, which would split it."], "caution": "The crystal's structure or ground state is in some doubt; see the notes after the results.", "values": {"sites": {"La1": {"Vzz_1e21_V_per_m2": -9.4, "asymmetry": 0.61, "isotope": "139La", "quadrupole_coupling_size_MHz": 46.8, "highest_NQR_line_MHz": 9.64}, "La2": {"Vzz_1e21_V_per_m2": 8.79, "asymmetry": 0.61, "isotope": "139La", "quadrupole_coupling_size_MHz": 43.8, "highest_NQR_line_MHz": 9.01}, "La3": {"Vzz_1e21_V_per_m2": -9.25, "asymmetry": 0.65, "isotope": "139La", "quadrupole_coupling_size_MHz": 46.1, "highest_NQR_line_MHz": 9.42}, "Pt": {"Vzz_1e21_V_per_m2": -23.8, "asymmetry": 0.42, "Vzz_axis": "along c"}, "Cu": {"Vzz_1e21_V_per_m2": 5.03, "asymmetry": 0.7, "isotope": "63Cu", "quadrupole_coupling_size_MHz": 26.8, "highest_NQR_line_MHz": 14.4}}}, "structure": {"cell": {"a": 20.572, "b": 4.044, "c": 6.983, "beta": 99.85}, "sites": [["La", "4i", 0.0078, 0, 0.2506], ["La", "4i", 0.1802, 0, 0.1165], ["La", "4i", 0.3655, 0, 0.398], ["Pt", "4i", 0.4221, 0, 0.9804], ["Cu", "4i", 0.2383, 0, 0.5942]], "relaxed_in": "r²SCAN", "starting_structure": "a calculated one from the Alexandria database"}, "ground_state": {"method": "r²SCAN", "program": "dft", "energy_above_hull_meV_per_atom": 70, "magnetic_order": "ferromagnetic", "kind_of_order_is_decided_in_this_method": false}, "notes_on_the_results": {"notes": ["By Löwdin's projections in the DFT code, Pt's d orbitals hold 8.96 electrons, and dxy + dx²−y² − (dxz + dyz)/2 − dz² is −0.03, with z along the axis of Vzz. These counts move charge from anions to cations, so they compare only between sites with like neighbours, and to about 0.03 electron. A positive imbalance makes Vzz more positive, but uneven p orbitals, which aren't counted, often outweigh it.", "The gradient at Pt is what is left of large parts that cancel.", "The remaining notes are on the crystal's structure and ground state.", "The magnetic order is undecided, since the lowest states are too close to rank with confidence. DFT often gives a metal weak moments that the real one lacks, so this one's may not be real."]}, "run_times": {"this_property": ["r²SCAN single point with electric field gradients (10 atoms, 1,620 k-points, spin-polarised): 15 min on 16 vCPUs (Intel Xeon).", "r²SCAN single point with electric field gradients on a coarser k-mesh as a check (10 atoms, 800 k-points, spin-polarised): 7.6 min on 16 vCPUs (Intel Xeon).", "r²SCAN single point (10 atoms, 336 k-points, spin-polarised): 84 s on 16 vCPUs (AMD EPYC).", "Together these used 6.3 vCPU-hours."]}}